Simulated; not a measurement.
{"formula": "Cs2Sr(SeO3)2", "space_group": "R-3m", "property": "orbital make-up of the electronic states", "method": {"name": "r²SCAN, with Löwdin's projections of the states", "program": "our DFT code", "known_error": "In our tests on 61 crystals, our DFT code and VASP agreed within 0.05 eV on a centre and 1 point on a share nine times in ten, but another choice of orbitals often changes a share by 10 to 60% of itself, and typically moves a centre by 0.1 eV, or by 0.3 for an early metal's d and 0.7 for a metal's p."}, "notes": ["Our DFT code projects the states on free atoms' orbitals, made orthogonal by Löwdin's method, and our own script averages over energy, so counts and shares are approximate.", "A shell's centre is the mean energy of the middle 80% of its filled states, over all its element's atoms, and its marks are the means around their 10% and 90% points. Its count includes its share of the bonds, so a formally empty shell has one too.", "What a shell has below the lowest energy that is counted, as in the 2s bands of N, O and F, is left out, so its count can be short.", "Energies are from the valence-band top, and states are counted down to −12 eV, or −17 for Cs 5p. A shell may have gaps between its marks, so its centre is a mean and needn't be a level. Weight in a distant band can pull a mark far out, and the centre too.", "The shares of the highest filled and the lowest empty state are means over any states that are degenerate with them. Those within 0.3 eV can differ, since a flatter band nearby can outweigh that state.", "The rest of the states lies in shells that aren't named, such as most elements' outer s, or in no orbital, as between the atoms. Most metals' empty p shells aren't projected on, so their neighbours' counts and shares take in part of that weight.", "The empty d shell of Sr is projected on for the shares, and not for the counts.", "The empty d shell of Cs isn't projected on, so the other atoms' shares take in part of that weight.", "The d shell of Sr is wide enough to take in part of the neighbours' states, so its weight in the filled states can be too high.", "These states are calculated without spin–orbit coupling, which would split Cs 5p and Se 4p.", "The remaining notes are on the crystal's structure and ground state.", "The gap in r²SCAN is typically 20 to 30% too narrow, by our tests."], "structure": {"cell": {"a": 6.07, "c": 21.164}, "sites": [["Cs", "6c", 0, 0, 0.1994], ["Sr", "3a", 0, 0, 0], ["Se", "6c", 0, 0, 0.3764], ["O", "18h", 0.1474, 0.8526, 0.5908]], "relaxed_in": "r²SCAN", "starting_structure": "a calculated one, made by putting other elements into a structure from the Materials Project or the Crystallography Open Database and relaxing it with the learned potential PET-OMat"}, "values": {"filled_shells": {"Cs 5p": {"electrons_per_atom": 6.0, "centre_eV": -6.77, "lower_mark_eV": -7.3, "upper_mark_eV": -6.0}, "Se 4p": {"electrons_per_atom": 2.2, "centre_eV": -4.52, "lower_mark_eV": -6.0, "upper_mark_eV": -1.4}, "O 2p": {"electrons_per_atom": 5.0, "centre_eV": -2.16, "lower_mark_eV": -5.3, "upper_mark_eV": -0.5}}, "shares_within_0.3_eV_of_the_valence_band_top_percent": {"O 2p": 72, "Se 4p": 12, "the rest": 16}, "shares_within_0.3_eV_of_the_conduction_band_bottom_percent": {"Se 4p": 39, "O 2p": 26, "Sr 4d": 3, "the rest": 32}, "shares_of_the_highest_filled_state_percent": {"O 2p": 73, "Se 4p": 11, "the rest": 16}, "shares_of_the_lowest_empty_state_percent": {"Se 4p": 38, "O 2p": 26, "Sr 4d": 1, "the rest": 35}}, "ground_state": {"method": "r²SCAN", "program": "our DFT code", "energy_above_hull_meV_per_atom": 2, "magnetic_order": "none"}, "notes_on_the_results": {"notes": ["The highest energy at which Cs 5p holds most of the states is −6.12 eV, and the next band begins 0.95 eV above that."]}, "run_times": {"this_property": ["Our DFT code, r²SCAN single point with density of states, 2 runs (11 atoms, 5×5×5 k-mesh, 11×11×11 k-mesh for the density of states): 14 to 18 s each on 16 vCPUs (Intel Xeon).", "Of these, the runs added for the analysis of the shells (methods run: r²SCAN) used 4.8 vCPU-minutes.", "Of these, the runs added for the analysis of the band edges (methods run: r²SCAN) used 3.7 vCPU-minutes.", "A calculation may also rest on runs that weren't added for it."]}}